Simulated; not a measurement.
{"formula": "LaInSe2", "space_group": "Amm2", "property": "effective masses", "method": {"name": "r²SCAN+rVV10 without spin–orbit coupling or phonons, as the bare bands' conductivity masses, averaged over each edge's carriers at 300 K", "program": "The DFT code and BoltzTraP2 26.3.1"}, "notes": ["A carrier's mass is the harmonic mean over directions.", "The distance to the next band is the least at one k-point, among the states within 0.1 eV of the edge.", "Coordinates of k are in the reciprocal axes of the conventional cell."], "caution": "Some of these results are doubtful; see the notes after them.", "structure": {"cell": {"a": 4.424, "b": 4.167, "c": 11.365}, "sites": [["La", "2a", 0, 0, 0], ["In", "2b", 0.5, 0, 0.2112], ["Se", "2a", 0, 0, 0.7139], ["Se", "2b", 0.5, 0, 0.4428]], "relaxed_in": "r²SCAN+rVV10", "starting_structure": "a calculated one from the Alexandria database"}, "values": {"electron_mass_mₑ": 0.64, "electron_masses_by_direction_mₑ": {"along b": 0.42, "along a": 0.5, "along c": 3.7}, "electron_density_of_states_mass_mₑ": 1.2, "effective_density_of_conduction_states_at_300_K_per_cm3": 3.5e+19, "conduction_bottom_at": "near k = (0, 0, 0.64)", "distance_to_the_next_conduction_band_eV": 1.12, "hole_mass_mₑ": 0.37, "hole_masses_by_direction_mₑ": {"along a": 0.22, "along b": 0.37, "along c": 1.1}, "hole_density_of_states_mass_mₑ": 0.45, "effective_density_of_valence_states_at_300_K_per_cm3": 7.5e+18, "valence_top_at": "zone-boundary point k = (0.5, 0, 1)", "distance_to_the_next_valence_band_eV": 2.14}, "ground_state": {"method": "r²SCAN+rVV10", "program": "dft", "energy_above_hull_meV_per_atom": 22, "magnetic_order": "none"}, "notes_on_the_results": {"notes": ["The gap of these bands, 0.17 eV, is well under HSE06's with spin–orbit coupling, 0.32, so a light band's mass is probably too light.", "The remaining notes are on the crystal's structure and ground state.", "In r²SCAN+rVV10, a gap as narrow as this crystal's is often half the real one, or less."], "on_the_method": {"known_error": "These bands' gap is far from HSE06's, which our tests don't cover, and a light band's mass can then be off by a factor of two or more."}}, "run_times": {"this_property": ["r²SCAN+rVV10 single point with band energies, 7 runs (4 atoms, 200 k-points): from 10 s (bands at 1 k-point) to 25 s (bands at 320 k-points) on 4 vCPUs (AMD EPYC), summing to 2.0 min.", "BoltzTraP2, band interpolation and Boltzmann transport (4 atoms, 2 bands, 633 irreducible k-points): 28 s on 4 vCPUs (AMD EPYC).", "Together these used 9.9 vCPU-minutes."]}}